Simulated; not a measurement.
{"formula": "Sc2Ni2Rh4B", "space_group": "I4/mmm", "property": "electric field gradients and quadrupole couplings", "method": {"name": "r²SCAN", "program": "our DFT code", "known_error": "In our tests on 74 crystals, none a known magnet or with a U, 83 quadrupole couplings lay typically 10% from the measured ones, but small ones can be far off, and in four salts with nearly degenerate d orbitals Fe's Mössbauer splittings were mostly 1.6 to 3 times too large."}, "notes": ["The gradients are for atoms at rest. Vzz is the tensor's principal value of largest size. A coupling is the size of eQVzz/h, for the isotope's tabulated quadrupole moment Q (Stone, IAEA, INDC(NDS)-0833, 2021).", "The gradient at Ni is less sure than the known error says. In our repeats of gradients over 0.3 × 10²¹ V/m² that passed our other checks, our DFT code's and VASP's sizes differed by over a quarter at 17 of 48 sites of Ni and 12 of 44 of Ir, against 4% of all others.", "The gradients are those of the magnetic state, whose order, uneven filling of the orbitals or slight distortion can give a site a gradient or an asymmetry that the structure's symmetry forbids. Where it makes a site's atoms differ, the largest is given. An NQR line leaves out the hyperfine field of that order, which would split it.", "The remaining notes are on the crystal's structure and ground state.", "r²SCAN can give a metal moments that are too large, or that the real one lacks, and can choose the wrong order."], "caution": "Some of these results are doubtful; see the notes after them.", "values": {"sites": {"Sc": {"Vzz_1e21_V_per_m2": -0.75, "asymmetry": 0.0, "isotope": "45Sc", "quadrupole_coupling_size_MHz": 4.01, "highest_NQR_line_MHz": 0.86}, "Ni": {"Vzz_1e21_V_per_m2": 0.58, "asymmetry": 0.0, "isotope": "61Ni", "quadrupole_coupling_size_MHz": 2.27, "highest_NQR_line_MHz": 1.14}, "Rh": {"Vzz_1e21_V_per_m2": -5.91, "asymmetry": 0.51}, "B": {"Vzz_1e21_V_per_m2": 0.37, "asymmetry": 0.0, "Vzz_axis": "along c (towards a neighbouring Ni)", "isotope": "11B", "quadrupole_coupling_size_MHz": 0.358, "highest_NQR_line_MHz": 0.179}}}, "structure": {"cell": {"a": 5.645, "c": 7.539}, "sites": [["Sc", "4d", 0, 0.5, 0.25], ["Ni", "4e", 0, 0, 0.262], ["Rh", "8h", 0.2576, 0.2576, 0], ["B", "2a", 0, 0, 0]], "relaxed_in": "r²SCAN", "starting_structure": "a calculated one from the Alexandria database"}, "ground_state": {"method": "r²SCAN", "program": "our DFT code", "energy_above_hull_meV_per_atom": 0, "magnetic_order": "ferromagnetic"}, "notes_on_the_results": {"notes": ["By Löwdin's projections, B's p orbital along the axis of Vzz holds 0.89 electrons, and the two across it 0.91 each on average. These counts move charge from anions to cations, so they compare only between sites with like neighbours, and to about 0.03 electron. In our tests an imbalance of under 0.2 electron followed the gradient poorly.", "At Sc, Ni and Rh, a coarser mesh of k-points may change the gradient by up to a quarter, or by 0.04 × 10²¹ V/m² where it is small."]}, "run_times": {"this_property": ["Our DFT code, r²SCAN single point with electric field gradients, 2 runs (9 atoms, spin-polarised): 43 s (1,536 k-points) and 77 s (15×15×15 k-mesh) on 16 vCPUs (AMD EPYC).", "Our DFT code, r²SCAN single point (9 atoms, 9×9×9 k-mesh, spin-polarised): 63 s on 4 vCPUs (AMD EPYC).", "Together these used 36 vCPU-minutes."]}}